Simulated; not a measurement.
{"step": "SiH3N(CH3)2* → SiH2N(CH3)2* + H*", "covered_by": "N(CH3)2*, 4 in the cell, or 4.1 a nm²", "face": "CsCl-type RuSi(110)", "about": "Part of a network of reactions for the thermal atomic layer deposition of RuSi on itself. The slab was cut from the crystal at rev-vdW-DF2's lattice (a = 2.931 Å), and is 6.3 Å thick, with its lowest 50% of atoms held and Ru and Si outermost. In rev-vdW-DF2 it had the lowest surface energy of 8 endings of 5 low-index faces that aren't polar, each in its smallest cell, at chemical potentials midway between those of the film's equilibria with its two neighbouring solids. In rev-vdW-DF2's tests of this slab with Cl, CO and an adatom, a finer k-mesh than the energies' moved an energy of adsorption by up to 0.03 eV (1.5%), a wider cell (where the site was the same) by 0.02 eV (1.1%), and more held layers by 0.04 eV (2.2%), where the percentages are of those energies' mean size. The film is taken to be this form of the crystal, though it may grow in another, or be amorphous.", "method": "Plane-wave PAW DFT in our DFT code. rev-vdW-DF2 made the structures and vibrations, from starts that learned potentials proposed, and r²SCAN+rVV10, optB88-vdW and RPBE are single points on those structures. optB88-vdW is close kin to rev-vdW-DF2, so their agreement shows little. RPBE has no dispersion, so it binds large fragments too weakly, to the slab and to each other. A star marks what is adsorbed. Energies are electronic, with no zero-point energy unless they say so. PET-MAD ran with D3 dispersion. The slab is Ru32Si32, with its lowest 32 atoms held, in a cell of 0.97 nm² by 25 Å, with a dipole correction. Its k-mesh is 2×2 shifted for structures and 3×3 for energies, which are extrapolated from a Gaussian smearing of 0.2 eV. Each energy had a search for lower electronic states. rev-vdW-DF2's also tested for a magnet, and the other methods have spin only where it found one. In a bond or a structure the slab's atoms are marked (s) and the layer's (l), and z is from the slab's highest atom under the layer alone. Atoms count as bonded within 1.22 times the sum of their covalent radii plus 0.1 Å, and hollows of different stacking aren't told apart. Wavenumbers are with the slab held still, so by the reduced mass the stretch of a bond to one of its atoms is too low, by up to about half where that atom is much the lighter. The layer is held still too, so the stretch of a heavy atom's bond to one of its light atoms can be several times too low. The layer's copies are spectators, and whatever the equation names is added to them. Every structure has that same count, which stay whole on the slab but are arranged anew, and its energy is taken against the layer alone, as its own search arranged it, which needn't be the lowest way. What is added can squeeze the spectators into the rest of a small cell, which can cost more than on a wide face at this coverage. Only a metal atom that is added, bare or in a complex, may bond to spectators, and not if one of its ligands is their like. Any other bond to one counts as another species, and so as another step. Whether such a layer would form, or last at a process's temperature, isn't tested here. Each reactant and product is at its lowest found, in a cell of its own with the whole layer. But SiH3N(CH3)2* was sought by landing the free molecule, so a lower form may lie behind a barrier. A path may pass through such a form, and the values still count from the given one.", "the_layer_alone_in_rev-vdW-DF2": {"copies_by_their_bonds": {"N to 1 Ru and 1 Si": 4}}, "search": "The learned potential PET-MAD began 18 scans and 40 guesses with the bonds half made, tried tops in 64 further arrangements of the spectators, and refined the lowest. DFT tried 2 of its lowest paths, and a lower one may exist. Moves between sites, of the spectators too, are taken to be faster than the step.", "known_errors": ["Against 15 barriers of small molecules on Ru, Rh, Ir and NiAl, derived from measurements (three are those of functionals that match molecular beams, one of them RPBE), the mean absolute error was 0.41 eV (46% of the mean size) in rev-vdW-DF2, 0.50 (55%) in r²SCAN+rVV10, 0.35 (39%) in optB88-vdW and 0.16 (18%) in RPBE. On average rev-vdW-DF2 put the 7 from the gas 0.56 eV (77%) too low, the 5 splittings on the surface 0.29 eV (31%) too low and the 3 recombinations 0.28 eV (22%) too high. In rev-vdW-DF2, 29 differences between them of over 0.2 eV (0.87 on average) were 58% off, and 86% had the right sign. So rev-vdW-DF2 missed our pass mark (0.2 eV and 25%, with differences under 50% off and 85% right in sign). RPBE met it. Trends between faces are barely tested. No measured case had a halogen, a precursor or a large ligand, or was on Mo or a silicide.", "That check is of clean faces. Among spectators only two values were checked, water's binding among O on Ru and CO's barrier to burning among O on Rh (with 0.44 of a layer, against the measured 0.5), and the mean absolute error was 0.18 eV (20% of the mean size) in rev-vdW-DF2, 0.33 (37%) in r²SCAN+rVV10, 0.18 (21%) in optB88-vdW and 0.27 (30%) in RPBE. These are too few for a pass.", "A lower arrangement may exist. A fragment that is no step's reactant has seldom had such a start.", "Of 161 random states and tops on covered faces, a search twice as long from another seed found one lower by over 0.1 eV for 29 (18%), by 1.12 eV at most, and only a higher one for 25. It found one for 1 of the 2 that had none.", "In 14 random cases with no spin in the narrower cells, VASP's r²SCAN+rVV10 gave the saddles' heights over their two ends within 0.008 eV of this program's on average (1.0% of their mean size), and 0.04 eV at worst."], "outcome": "The top is a saddle that was converged on DFT's forces, with a negative curvature along its mode. DFT relaxations from its two sides gave the structures before and after it. Those could stop at 0.05 eV/Å, so either may be a shelf and no true minimum. The Si–H distance is already 1.96 Å in the minimum before this saddle, which is past what counts as a bond. ", "top_above_the_reactants_eV": {"covered": {"rev-vdW-DF2": 0.07, "r²SCAN+rVV10": 0.21, "optB88-vdW": -0.03, "RPBE": -0.07, "range": "0.28 eV, of values near zero (0.24 eV without RPBE)"}, "clean": {"rev-vdW-DF2": 0.13, "r²SCAN+rVV10": 0.17, "optB88-vdW": 0.11, "RPBE": 0.16}}, "top_above_the_free_molecule_eV": {"covered": {"rev-vdW-DF2": -0.81, "r²SCAN+rVV10": -0.88, "optB88-vdW": -0.93, "RPBE": 0.76, "range": "1.69 eV, 200% of their mean size (0.12 eV without RPBE)", "signs": "differ, but only by RPBE's"}, "clean": {"rev-vdW-DF2": -1.97, "r²SCAN+rVV10": -2.15, "optB88-vdW": -1.83, "RPBE": -0.73}}, "rise_of_the_top_from_the_clean_face_eV": {"rev-vdW-DF2": 1.17, "r²SCAN+rVV10": 1.27, "optB88-vdW": 0.9, "RPBE": 1.49, "range": "0.59 eV, 49% of their mean size (0.37 eV without RPBE)", "signs": "agree"}, "entrance": "PET-MAD pressed the molecule through the layer onto the slab and lifted it off in several ways, and DFT relaxed only the highest point of the lowest one or two, with the height of its centre held and springs that keep its bonds from stretching far, which can raise it. A point whose layer then moved by over 0.8 Å is passed over, so the easiest way in may be lower. It lay 5.5 Å from the slab, and at 0.18 eV against the free molecule in rev-vdW-DF2. It was still 1.3 Å above the layer there, so that energy probably comes from bending the molecule or rearranging the layer, which weren't told apart. It may be a real cost of getting ready to bind, or may be the search's. The layer moved by up to 0.5 Å in that relaxation, so a point further in may lie higher.", "rates": {"about": "By transition-state theory, at kT/h over the highest in free energy of the top and the two sides, with no tunnelling, diffusion or count of equivalent paths. Where two fragments meet, a constant is per site, and is to be multiplied by both coverages. The adsorbate's atoms vibrate harmonically on a rigid slab, with imaginary modes and those under 50 cm⁻¹ raised to that, which understates the entropy of what is loosely bound. They leave out the layer's own vibrations and the entropy of its arrangements. The products apart have no energy here, so no rise to them is counted.", "°C": [200, 300, 400], "forward": {"rev-vdW-DF2_zero_point_change_to_the_top_eV": -0.02, "rev-vdW-DF2_prefactor_over_the_top_at_300_°C_per_s": "5.2e+12", "log10_rate_constant_per_s": {"rev-vdW-DF2": [12.2, 12.3, 12.4], "r²SCAN+rVV10": [10.7, 11.1, 11.3], "optB88-vdW": [13.0, 13.1, 13.1], "RPBE": [13.0, 13.1, 13.1], "range": [2.3, 2.0, 1.8], "range_without_RPBE": [2.3, 2.0, 1.8]}}, "from_the_gas": {"about": "Of an ideal gas that is trapped at every collision, and then either leaves or takes this step, on 15 sites a nm². It assumes a free way to where the path begins, which may be a ready hole in the layer, so the real chance may be orders of magnitude lower.", "collisions_per_site_and_s_at_10_Pa": [9300.0, 8500.0, 7800.0], "log10_chance_per_collision_if_the_way_in_is_free": {"rev-vdW-DF2": [0.0, 0.0, -0.1], "r²SCAN+rVV10": [0.0, 0.0, 0.0], "optB88-vdW": [0.0, 0.0, 0.0], "RPBE": [-14.4, -12.7, -11.4], "range": [14.4, 12.7, 11.4], "range_without_RPBE": [0.0, 0.0, 0.1]}}}, "in_rev-vdW-DF2": {"apart": {"SiH3N(CH3)2*": "Si to 2 Ru; H to 1 Ru (×2)"}, "along_the_path": {"before": {"eV_against_the_top_on_the_structures_mesh": -0.11, "parting_Si10–H12_Å": 1.96, "bonded": "Si to 2 Ru and 1 Si; H to 1 Ru (×2)"}, "top": {"eV_against_the_top_on_the_structures_mesh": 0.0, "parting_Si10–H12_Å": 2.61, "bonded": "Si to 2 Ru and 1 Si; H to 1 Ru (×2)"}, "after": {"eV_against_the_top_on_the_structures_mesh": -0.13, "parting_Si10–H12_Å": 3.29, "bonded": "Si to 2 Ru and 1 Si; H to 2 Ru and 1 Si; H to 1 Ru"}}, "at_the_top": {"bonds_to_the_slab_Å": {"Si10–Ru(s)": [2.38, 2.51], "Si10–Si(s)": [2.73], "H12–Ru(s)": [1.63], "H13–Ru(s)": [1.69]}, "own_bonds_Å": {"C1–N5": 1.44, "N5–C6": 1.45, "N5–Si10": 1.74, "Si10–H11": 1.49, "Si10–H13": 1.75}, "bader_charge_e": -0.02, "bader_charges_e": {"C1": 0.36, "N5": -1.43, "C6": 0.36, "Si10": 1.97}, "work_function_eV": {"the_layer_alone": 2.95, "with_it": 3.44}, "wavenumbers_cm-1": "372i 94 98 110 151 167 217 230 249 312 378 391 416 428 663 665 896 991 1044 1068 1087 1136 1201 1270 1390 1418 1422 1429 1444 1466 1728 1900 2180 2837 2847 2867 2887 2986 3008", "to_the_nearest_spectators_Å": ["H12–H(l) 1.85", "H12–H(l) 1.95", "H13–H(l) 2.31"], "structure_Å": "C1 0.00 0.00 3.26; H2 -0.55 -0.07 2.31; H3 -0.62 -0.47 4.05; H4 0.11 1.07 3.52; N5 1.27 -0.65 3.13; C6 2.07 -0.59 4.34; H7 2.28 0.46 4.63; H8 1.53 -1.06 5.19; H9 3.02 -1.11 4.21; Si10 1.97 -1.07 1.59; H11 3.24 -1.64 2.12; H12 0.03 -2.72 1.02; H13 2.67 0.50 1.26; Si(s) 3.33 -2.18 -0.49; Ru(s) 2.28 0.46 -0.38; Ru(s) 0.90 -2.16 -0.24; H(l) 0.11 -3.26 2.79; H(l) -1.66 -2.29 1.89; H(l) 3.09 2.11 2.86"}}, "notes": ["Where a top lies below the reactants or the products, the barrier is only the rise to the higher of those.", "In RPBE the reactant lies above the free molecule at this structure, so barriers and rates from that state mean little there."], "doubts": ["Some of these results are doubtful; see the notes after them."], "notes_on_the_results": {"doubts": ["SiH3N(CH3)2*, with the layer, moves an atom of the slab by about 1.0 Å, so it doesn't simply lie on the face as that was cut.", "SiH3N(CH3)2* has a pose 0.12 eV lower in rev-vdW-DF2 that counts as broken, though its Si–H distance is only 1.92 Å, so its energy depends on where a bond is taken to end.", "In rev-vdW-DF2 3 of 5 starts of SiH3N(CH3)2* didn't stay as they were. The lowest of those became SiH2N(CH3)2* + H*, 0.12 eV below the given state, which may be short-lived.", "On PET-MAD 52 of 112 starts of SiH3N(CH3)2* on the clean face broke up, so it may split as it lands. Its state is only the lowest that stayed whole.", "The top, with the layer, moves an atom of the slab by about 1.07 Å, so it doesn't simply lie on the face as that was cut."]}, "run_times": ["a search for a fragment's layers with the learned potential PET-MAD (136 atoms): 4,438 s on 16 vCPUs (AMD EPYC).", "anneals by molecular dynamics, and relaxations with a learned potential, and not DFT (100 atoms): 91 s on one shared H100.", "relaxations with a learned potential, and not DFT (100 atoms): 1 s on one shared H100.", "rev-vdW-DF2 relaxation of a slab in our DFT code, 5 runs (100 atoms): 89 to 145 s each on 16 vCPUs (AMD EPYC, Intel Xeon).", "rev-vdW-DF2 single point on a slab in our DFT code, with a search for lower electronic states, 3 runs (100 to 113 atoms): 22 to 819 s each on 16 vCPUs (AMD EPYC, Intel Xeon).", "a search for a fragment's poses with the learned potential PET-MAD (77 atoms): 728 s on 16 vCPUs (AMD EPYC).", "a search for a step's saddles with the learned potential PET-MAD, 2 runs (77 to 113 atoms): 771 to 1,586 s each on 16 vCPUs (AMD EPYC).", "a search for a fragment's poses among spectators with the learned potential PET-MAD (113 atoms): 1,373 s on 16 vCPUs (Intel Xeon).", "rev-vdW-DF2 search for a saddle and its ends in our DFT code, with the learned potential PET-MAD choosing the steps, 4 runs (113 atoms): 137 to 1,288 s each on 16 vCPUs (AMD EPYC, Intel Xeon).", "r²SCAN+rVV10 single point on a slab in our DFT code, with a search for lower electronic states, 2 runs (100 to 113 atoms): 153 to 178 s each on 16 vCPUs (AMD EPYC, Intel Xeon).", "optB88-vdW single point on a slab in our DFT code, with a search for lower electronic states, 2 runs (100 to 113 atoms): 31 to 51 s each on 16 vCPUs (AMD EPYC).", "RPBE single point on a slab in our DFT code, with a search for lower electronic states, 2 runs (100 to 113 atoms): 46 to 76 s each on 16 vCPUs (AMD EPYC, Intel Xeon).", "rev-vdW-DF2 force constants of an adsorbate by finite differences in our DFT code, 3 runs (113 atoms): 184 to 621 s each on 16 vCPUs (AMD EPYC, Intel Xeon)."]}